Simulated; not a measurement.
{"formula": "ScFe3Rh4", "space_group": "P4/mmm", "property": "magnetocrystalline anisotropy and orbital moments", "method": {"name": "r²SCAN with spin–orbit coupling, in the projected form, by second variation, summed by tetrahedra", "program": "dft", "known_error": "On 20 ferromagnetic metals in our tests, given their measured structures and orders, it had the measured easy direction for 16 and the anisotropy constant within a factor of two for 10, but another order can reverse its sign. r²SCAN has no unique form for spins that can tilt. On 60 random magnets with small cells, in the DFT code but with smearing, older PAW data and coarser k-meshes, the spin–orbit part in its multicollinear form, which we trust less, differed from the projected form's by a median of 21%, and had the other sign for 6. In the projected form, second variation came within 10% of self-consistent runs for 56 of the 58 of those that had both."}, "notes": ["The anisotropy is for 0 K, and includes the dipolar energy. We haven't tested the orbital moments against measurements.", "An element's sites are numbered as they come in the structure.", "The remaining notes are on the crystal's structure and ground state.", "r²SCAN puts the magnetic metals Cr, Fe and Co too low in energy beside many of their compounds, so one that has been made can seem unstable, most of all where that element is among its competing phases.", "r²SCAN can give a metal moments that are too large, or that the real one lacks, and can choose the wrong order."], "caution": "Some of these results are doubtful; see the notes after them.", "values": {"anisotropy_constant_MJ_per_m3": -0.13, "anisotropy_energy_meV_per_magnetic_atom": -0.031, "easy_plane_at_right_angles_to": "c", "direction_is_clear_of_the_k_point_error": true, "field_that_turns_it_out_of_the_plane_T": 0.24, "spin_magnetisation_T": 1.37, "orbital_moments_μB": {"spins along c": {"Sc": -0.003, "Fe1": 0.065, "Fe2": 0.082, "Fe3": 0.066, "Rh": 0.058}, "spins along a": {"Sc": -0.003, "Fe1": 0.06, "Fe2": 0.074, "Fe3": 0.067, "Rh": 0.058}}}, "structure": {"cell": {"a": 4.304, "c": 6.095}, "sites": [["Sc", "1a", 0, 0, 0], ["Fe", "1b", 0, 0, 0.5], ["Fe", "1c", 0.5, 0.5, 0], ["Fe", "1d", 0.5, 0.5, 0.5], ["Rh", "4i", 0, 0.5, 0.2602]], "relaxed_in": "r²SCAN", "starting_structure": "a calculated one from the Alexandria database"}, "ground_state": {"method": "r²SCAN", "program": "dft", "energy_above_hull_meV_per_atom": 30, "magnetic_order": "ferromagnetic"}, "notes_on_the_results": {"notes": ["Spin–orbit coupling is added to the collinear state by second variation. In r²SCAN the spin moments within atomic spheres are Sc −0.10, Fe1 3.51, Fe2 3.44, Fe3 3.43, Rh 0.88 μB. The magnetic atoms are taken to be those of Fe1, Fe2 and Fe3.", "The spins lie in the plane at right angles to c. Along c they cost 0.0311 meV per magnetic atom more, so K = −0.132 MJ/m³, to within about 0.038 from the k-points and how they are summed.", "In meV per magnetic atom, the energy along a less that along c is made of −0.0323 from spin–orbit coupling in second variation with smearing, +0.0099 from removing the smearing and −0.0088 from the dipolar fields between the atoms (without a sample's shape). Half the change in each element's spin–orbit energy is Sc +0.0005, Fe +0.1002, Rh −0.1299. That splits what two elements cause together equally between them, and would add up to the first part if second order were exact.", "Orbital moments are means over a site's atoms, projected on orthogonalised (Löwdin) atomic orbitals, in second variation, and positive where parallel to the atom's spin.", "As a magnet it has no easy axis, and so no magnetic hardness.", "The elements' parts nearly cancel, so second variation may be far off a self-consistent result.", "The dipolar part is summed over the spin density of the run without spin–orbit coupling. It leaves out each atom's field on itself, taking an atom to be all the points that lie nearest to it. With touching spheres as the atoms, it would be −0.0087 meV per magnetic atom, in place of −0.0088.", "In its projected form, r²SCAN sees the spin density only along the direction that is being tested, so a tilt of the spins away from that direction has no exchange field.", "The finest k-mesh has 3,456 points. The directions' energies are summed on it by tetrahedra, which have no smearing but converge more slowly with the k-mesh. The density, the spin and orbital moments and the elements' shares have a Gaussian smearing of 0.1 eV. The PAW data and the cutoff, of 561 eV, are the defaults of the DFT code.", "The remaining notes are on the crystal's structure and ground state.", "The ground state leaves out spin–orbit coupling, which is strong on Rh, and can change or remove the moments, and with them the order and any gap."]}, "run_times": {"this_property": ["r²SCAN single point (8 atoms, 432 k-points, spin-polarised): 26 s on 4 vCPUs (Intel Xeon).", "NumPy and SciPy, dipolar sum over the spin density: 8 s on 4 vCPUs (Intel Xeon).", "r²SCAN single point with force-theorem magnetic anisotropy, continued from the converged state (8 atoms, 432 k-points, 3,456-point k-mesh for the non-self-consistent bands, spin-polarised): 4.2 min on 4 vCPUs (Intel Xeon).", "Together these used 19 vCPU-minutes."]}}